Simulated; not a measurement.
{"formula": "Cs2Cu3SnF12", "space_group": "R-3m", "property": "magnetic ground state among collinear orders", "method": {"name": "r²SCAN", "program": "dft", "known_error": "On insulators without a U in our tests, it told rightly whether a magnet has a net moment or is an antiferromagnet in 124 of 135, missed measured ordered moments by 0.4 μB on average, and gave an order to 9 of 22 that really have none. Its competing phases and elements may have used one too. Put on one zero, their energies agreed within 0.13 meV per atom in nine of ten, but about one magnetic run in fifty ended in another state."}, "notes": ["The moments are spins alone, and a site's is that within a sphere whose radius is about 0.4 of its atom's shortest bond.", "A label such as F1 counts that element's sites, in the structure's order.", "The values with spin–orbit coupling rest on a further run, with no atom moved and the spins started along c. All the others leave it out."], "caution": "Some of these results are doubtful; see the notes after them.", "structure": {"cell": {"a": 7.103, "c": 20.447}, "sites": [["Cs", "6c", 0, 0, 0.3935], ["Cu", "9d", 0.5, 0, 0.5], ["Sn", "3a", 0, 0, 0], ["F", "18h", 0.13, 0.87, 0.1825], ["F", "18h", 0.1335, 0.8665, 0.9462]], "relaxed_in": "r²SCAN", "starting_structure": "a calculated one from the Materials Project"}, "values": {"magnetic_order": "ferrimagnetic", "kind_of_order_is_decided_in_this_method": false, "net_moment_μB_per_formula_unit": 1.0, "magnetisation_T": 0.039, "site_moments_μB": {"Cu": [0.76, -0.73], "F1": [0.1, 0.0]}, "with_spin_orbit": {"sizes_of_spin_moments_μB": {"Cu": 0.75}, "net_spin_moment_μB_per_formula_unit": 1.0}, "without_it_on_the_same_k_points": {"sizes_of_spin_moments_μB": {"Cu": 0.75}, "net_spin_moment_μB_per_formula_unit": 1.0}, "list_of_orders": [{"order": "spins opposed in 2/3 of the Cu–Cu pairs at 3.55 Å, 2/3 at 6.15 Å and 13% at 7.10 Å", "energy_meV_per_magnetic_atom": -32}, {"order": "the ground state's order (spins opposed in 2/3 of the Cu–Cu pairs at 3.55 Å, 2/3 at 6.15 Å and 27% at 7.10 Å)", "energy_meV_per_magnetic_atom": -32}, {"order": "spins opposed in 2/3 of the Cu–Cu pairs at 3.55 Å, 1/3 at 6.15 Å and 53% at 7.10 Å", "energy_meV_per_magnetic_atom": -31}, {"order": "spins opposed in 1/3 of the Cu–Cu pairs at 3.55 Å, 2/3 at 6.15 Å and 2/3 at 7.10 Å", "energy_meV_per_magnetic_atom": -16.5}, {"order": "parallel spins", "energy_meV_per_magnetic_atom": 0}]}, "ground_state": {"method": "r²SCAN", "program": "dft", "energy_above_hull_meV_per_atom": 0}, "notes_on_the_results": {"notes": ["By their coarse meshes of k-points, the list's energies can be several meV off.", "The magnetic order is undecided, since the lowest states are too close to rank with confidence. One of them has opposed spins and no net moment, and the values are for another. Spins are opposed in 2/3 of the Cu–Cu pairs at 3.55 Å.", "This is the lowest state found from seven collinear starts. The list's distances and energies, per Cu, are from rougher runs with fewer k-points, on the structure relaxed from parallel spins. With the two compared states relaxed and with the full k-points, this state lies 34 meV per Cu below parallel spins. The gap depends on the order: in r²SCAN and on the same k-points, another state, with opposed spins and no net moment, has a gap that is 0.19 eV wider. The list leaves out further states, from 0.0 up.", "By our own fit to the orders' energies, the Cu–Cu pairs at 3.55 Å favour opposed spins, yet this order has 1/3 of them parallel. So a non-collinear order, which this search leaves out, is likely to be lower.", "In its magnetic order, a distortion shifts atoms by up to 0.02 Å, which is averaged out in the structure that is given.", "Without a U, the gap in r²SCAN of a compound with moments on an open d shell can be several times too narrow."]}}